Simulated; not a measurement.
{"formula": "Sc3Fe", "space_group": "Immm", "property": "relaxed structure and formation energy", "method": {"name": "r²SCAN", "program": "dft", "known_error": "On magnetic metals in our tests, it missed measured formation enthalpies by 0.08 eV per atom and volumes by 2% on average. Its competing phases and elements may have used any of our builds. Put on one zero, their energies agreed within 0.13 meV per atom in nine of ten, but about one magnetic run in fifty ended in another state."}, "notes": ["A learned potential took the relaxation's first steps, and DFT finished it. No distortion of lower symmetry was looked for, except any that an order of spins or orbitals brings, so the crystal may be unstable against one.", "The hull is built from a list of measured and predicted phases of these elements, in the same method. Most of those were relaxed by a learned potential and then loosely by DFT, which in a few left the potential's cell as it was.", "In our tests the cohesive energies of 22 transition metals missed by 0.4 eV per atom on average, and a compound carries its elements' errors in proportion.", "The states at the Fermi level are averaged over about 0.1 eV.", "A label such as Sc1 counts that element's sites, in the structure's order.", "The formation energy is relative to hcp Sc (ferromagnetic in r²SCAN, unlike the real metal; the moments lower that metal by about 40 meV per Sc atom) and ferromagnetic bcc Fe.", "r²SCAN puts the magnetic metals Cr, Fe and Co too low in energy beside many of their compounds, so one that has been made can seem unstable, most of all where that element is among its competing phases. In our tests, the formation energies of CoSb, Co₂P, Zr₂Co, HfCo₂, FeGe, FeSi and Cr₃Si lay about 0.1 to 0.2 eV per atom above measured ones, but those of Pt's alloys with Cr or Fe (CrPt₃, FePt, FePt₃ and Fe₃Pt) lay about as far below.", "r²SCAN can give a metal moments that are too large, or that the real one lacks, and can choose the wrong order."], "caution": "Some of these results are doubtful; see the notes after them.", "structure": {"cell": {"a": 3.286, "b": 5.006, "c": 9.978}, "sites": [["Sc", "2a", 0, 0, 0], ["Sc", "4j", 0.5, 0, 0.2963], ["Fe", "2c", 0.5, 0.5, 0]], "relaxed_in": "r²SCAN", "before_relaxation": {"source": "a calculated one from the Alexandria database", "space_group": "Immm", "cell": {"a": 3.263, "b": 4.888, "c": 9.849}, "sites": [["Sc", "2a", 0, 0, 0], ["Sc", "4j", 0.5, 0, 0.3023], ["Fe", "2c", 0.5, 0.5, 0]]}}, "values": {"formation_energy_eV_per_atom": 0.062, "energy_above_hull_meV_per_atom": 123, "cohesive_energy_eV_per_atom": 4.13, "band_gap_eV": 0.0, "states_at_fermi_level_per_eV_per_atom": 0.81, "unenhanced_sommerfeld_coefficient_mJ_per_K2_per_mol_of_atoms": 1.91, "density_g_per_cm3": 3.86, "volume_Å3_per_atom": 20.52, "magnetic_order": "antiferromagnetic", "kind_of_order_is_decided_in_this_method": true, "net_moment_μB_per_formula_unit": 0.0, "dimensions_of_bonding": 3, "is_polar": false, "nearest_neighbours_Å": {"Sc–Fe": 2.61}, "neighbours": {"Sc1": "4 Fe at 2.99 Å and 10 Sc (4 at 3.22, 2 at 3.29 and 4 at 3.38 Å)", "Sc2": "2 Fe at 2.61 Å (78° apart) and 10 Sc at 3.13 to 3.38 Å", "Fe": "8 Sc (4 at 2.61 and 4 at 2.99 Å)"}, "shortest_distances_of_other_pairs_Å": {"Fe–Fe": 3.29}, "lowest_mixture_of_other_formulas": [{"formula": "Sc", "share_of_atoms": 0.625}, {"formula": "ScFe2", "space_group": "Fd-3m", "share_of_atoms": 0.375, "formation_energy_eV_per_atom": -0.164, "structure_is_from": "the Materials Project"}], "energy_above_that_mixture_meV_per_atom": 123}, "notes_on_the_results": {"notes": ["Another structure of this formula, one built by analogy in space group Pnma, lies 27 meV per atom below the crystal. That structure has a formation energy of 0.034 eV per atom and 20.8 Å³ per atom, and is listed with 32 atoms in its primitive cell. On its own mesh of k-points, that structure's gap is zero in r²SCAN.", "In its magnetic order, a distortion strains the crystal by up to 0.7% and shifts atoms by up to 0.02 Å, which is averaged out in the structure that is given."]}, "run_times": {"relaxation_and_ground_state": ["The learned potential PET-OMat, first guess at the structure, which DFT may not use (4 atoms): 7 s on 4 vCPUs (AMD EPYC).", "r²SCAN single point (4 atoms, 128 k-points, spin-polarised): 16 s on 4 vCPUs (Intel Xeon).", "r²SCAN single point (4 atoms, 540 k-points, spin-polarised, light settings): 27 s on 16 vCPUs (Intel Xeon).", "r²SCAN relaxation, 4 runs (spin-polarised): from 19 s (4 atoms, 480 k-points, 7 steps) to 60 s (4 atoms, 2,560 k-points, 6 steps) on 16 vCPUs (Intel Xeon), summing to 2.5 min.", "r²SCAN single point, 9 runs (light settings): from 5 s (4 atoms, 540 k-points) to 30 s (4 atoms, 540 k-points, spin-polarised) on 4 vCPUs (Intel Xeon), summing to 2.3 min.", "r²SCAN single point, 11 runs (spin-polarised): from 6 s (8 atoms, 288 k-points, light settings) to 64 s (16 atoms, 140 k-points, light settings) on 16 vCPUs, summing to 4.4 min.", "r²SCAN single point, with its SCF unconverged (4 atoms, 540 k-points, spin-polarised, light settings): 1.9 min on 4 vCPUs (Intel Xeon).", "r²SCAN single point with band energies (8 atoms, 525 k-points, bands at 346 k-points, spin-polarised): 40 s on 16 vCPUs (Intel Xeon).", "Together these used 2.4 vCPU-hours."]}}